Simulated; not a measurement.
{"formula": "CuMnF6", "space_group": "R-3", "property": "infrared spectrum", "method": {"name": "r²SCAN+U (U = 1.7 eV on Mn), from the harmonic vibrations at Γ and the Born charges, with those charges from Berry phases, and with the electronic permittivity in HSE06", "program": "dft", "known_error": "In our tests of r²SCAN on 200 measured infrared and Raman lines of 41 crystals, half of the frequencies were within 1.6% and nine in ten within 7%, soft ones worst, but no intensity was compared with a measurement; none of those tests was on a magnet."}, "notes": ["In our tests HSE06's electronic permittivity was 5% below the measured one in MnO, and 7 to 25% below PBEsol+U's in four oxides.", "By symmetry, the optical modes are 3Ag + 3Eg, seen in Raman spectra alone; and 4Au + 4Eu, seen in infrared spectra alone.", "Only a few kinds of bond are examined in naming a mode's motion, so it may also stretch others.", "The magnetic order has less symmetry than the atoms, and the modes are averaged over its domains, so any splitting that it causes is left out.", "The lines are at their harmonic, transverse frequencies. Stability away from Γ wasn't calculated. Intensities are areas, averaged over directions and for a mole of the formula as it's written. A relative one has the largest as 100, and is null where symmetry forbids the line. Brackets give the direction of the field that is absorbed. Only the main shares of the kinetic energy are given.", "The remaining notes are on the crystal's structure and ground state.", "r²SCAN+U can choose the wrong magnetic order, or give one to a crystal that really has none."], "caution": "The crystal's structure or ground state is in some doubt; see the notes after the results.", "values": {"infrared_active_lines": 8, "strongest_line_cm-1": 579, "its_intensity_km_per_mol": 1554, "total_intensity_km_per_mol": 2935, "highest_polar_longitudinal_frequency_cm-1": 715, "lines": [{"frequency_cm-1": 139, "symmetry": "Eg", "relative_intensity": null, "raman_active": true, "kinetic_energy": "F 100%"}, {"frequency_cm-1": 197, "symmetry": "Eu (⊥ c)", "relative_intensity": 6, "raman_active": false, "kinetic_energy": "F 76%, Cu 23%"}, {"frequency_cm-1": 202, "symmetry": "Au (∥ c)", "relative_intensity": 8, "raman_active": false, "kinetic_energy": "F 53%, Cu 46%"}, {"frequency_cm-1": 220, "symmetry": "Ag", "relative_intensity": null, "raman_active": true, "kinetic_energy": "F 100%"}, {"frequency_cm-1": 244, "symmetry": "Eu (⊥ c)", "relative_intensity": 8, "raman_active": false, "kinetic_energy": "F 51%, Cu 35%"}, {"frequency_cm-1": 287, "symmetry": "Au (∥ c)", "relative_intensity": 3, "raman_active": false, "kinetic_energy": "F 85%"}, {"frequency_cm-1": 302, "symmetry": "Ag", "relative_intensity": null, "raman_active": true, "kinetic_energy": "F 100%"}, {"frequency_cm-1": 319, "symmetry": "Eg", "relative_intensity": null, "raman_active": true, "kinetic_energy": "F 100%"}, {"frequency_cm-1": 366, "symmetry": "Au (∥ c)", "relative_intensity": 1, "raman_active": false, "kinetic_energy": "F 52%, Mn 24%, Cu 23%"}, {"frequency_cm-1": 385, "symmetry": "Eu (⊥ c)", "relative_intensity": 7, "raman_active": false, "kinetic_energy": "F 60%, Mn 26%"}, {"frequency_cm-1": 472, "symmetry": "Eg", "relative_intensity": null, "raman_active": true, "kinetic_energy": "F 100%", "motion": "stretches Mn–F"}, {"frequency_cm-1": 572, "symmetry": "Ag", "relative_intensity": null, "raman_active": true, "kinetic_energy": "F 100%", "motion": "stretches Mn–F"}, {"frequency_cm-1": 579, "symmetry": "Eu (⊥ c)", "relative_intensity": 100, "raman_active": false, "kinetic_energy": "F 64%, Mn 36%", "motion": "stretches Mn–F"}, {"frequency_cm-1": 584, "symmetry": "Au (∥ c)", "relative_intensity": 56, "raman_active": false, "kinetic_energy": "F 61%, Mn 39%", "motion": "stretches Mn–F"}]}, "structure": {"cell": {"a": 4.905, "c": 13.254}, "sites": [["Cu", "3a", 0, 0, 0], ["Mn", "3b", 0, 0, 0.5], ["F", "18f", 0.0174, 0.3787, 0.2462]], "relaxed_in": "r²SCAN+U (U = 1.7 eV on Mn)", "starting_structure": "a calculated one from the Alexandria database"}, "ground_state": {"method": "r²SCAN+U", "program": "dft", "energy_above_hull_meV_per_atom": 0, "magnetic_order": "antiferromagnetic", "kind_of_order_is_decided_in_this_method": false}, "notes_on_the_results": {"notes": ["The Born charges, as means over directions and each element's atoms, are 2.51 for Cu, 4.01 for Mn and −1.09 for F. A line's dipole needn't follow from the mean Born charges, since their principal values run from −2.28 to −0.47 for F.", "The remaining notes are on the crystal's structure and ground state.", "The magnetic order is undecided, since the lowest states are too close to rank with confidence.", "In its magnetic order, a distortion strains the crystal by up to 2.5% and shifts atoms by up to 0.06 Å, which is averaged out in the structure that is given.", "The crystal has moments on Cu, which has no U, and in our tests on such compounds the gap in r²SCAN+U was typically a third of HSE06's."]}, "run_times": {"this_property": ["r²SCAN+U finite-difference Γ-point phonons with their ground state (32 atoms, 100 k-points, spin-polarised): 72 min on 16 vCPUs (Intel Xeon).", "r²SCAN+U single point with Berry-phase polarisation, 49 runs (32 atoms, 168 k-points, spin-polarised): 70 s to 6.6 min each on 16 vCPUs, summing to 2.1 h.", "HSE06 single point (32 atoms, 24 k-points, spin-polarised): 9.9 min on 16 vCPUs (AMD EPYC).", "HSE06 DFPT permittivity and Born charges with their ground state (32 atoms, 24 k-points, further k-points of its own for the field's response, spin-polarised): 10 min on 32 vCPUs (AMD EPYC).", "Together these used 61 vCPU-hours."]}}